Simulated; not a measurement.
{"formula": "Y6CdSi2S14", "space_group": "P3", "property": "orbital make-up of the electronic states", "method": {"name": "r²SCAN, with Löwdin's projections of the states", "program": "our DFT code", "known_error": "In our tests on 61 crystals, our DFT code and VASP agreed within 0.05 eV on a centre and 1 point on a share nine times in ten, but another choice of orbitals often changes a share by 10 to 60% of itself, and typically moves a centre by 0.1 eV, or by 0.3 for an early metal's d and 0.7 for a metal's p."}, "notes": ["Our DFT code projects the states on free atoms' orbitals, made orthogonal by Löwdin's method, and our own script averages over energy, so counts and shares are approximate.", "A shell's centre is the mean energy of the middle 80% of its filled states, over all its element's atoms, and its marks are the means around their 10% and 90% points. Its count includes its share of the bonds, so a formally empty shell has one too.", "In our tests against measurement (in arXiv:1505.05245 and arXiv:2007.11150), r²SCAN put the d states of Zn and Cd 1.6 to 3.2 eV too high.", "Energies are from the valence-band top, and states are counted down to −17 eV. A shell may have gaps between its marks, so its centre is a mean and needn't be a level. Weight in a distant band can pull a mark far out, and the centre too.", "The shares of the highest filled and the lowest empty state are means over any states that are degenerate with them. Those within 0.3 eV can differ, since a flatter band nearby can outweigh that state.", "The rest of the states lies in shells that aren't named, such as most elements' outer s, or in no orbital, as between the atoms. Most metals' empty p shells aren't projected on, so their neighbours' counts and shares take in part of that weight.", "The d shell of Y is wide enough to take in part of the neighbours' states, so its weight in the filled states can be too high.", "The remaining notes are on the crystal's structure and ground state.", "The gap in r²SCAN is typically 20 to 30% too narrow, by our tests."], "values": {"filled_shells": {"Y 4d": {"electrons_per_atom": 1.7, "centre_eV": null, "lower_mark_eV": null, "upper_mark_eV": -0.9}, "Cd 4d": {"electrons_per_atom": 10.0, "centre_eV": -7.78, "lower_mark_eV": -7.9, "upper_mark_eV": -7.4}, "Si 3p": {"electrons_per_atom": 2.2, "centre_eV": null, "lower_mark_eV": null, "upper_mark_eV": -2.7}, "S 3p": {"electrons_per_atom": 4.8, "centre_eV": -2.27, "lower_mark_eV": -4.7, "upper_mark_eV": -0.6}}, "shares_within_0.3_eV_of_the_valence_band_top_percent": {"S 3p": 90, "Y 4d": 5, "Cd 4d": 2, "the rest": 3}, "shares_within_0.3_eV_of_the_conduction_band_bottom_percent": {"Y 4d": 80, "S 3p": 6, "Si 3p": 2, "the rest": 12}, "shares_of_the_highest_filled_state_percent": {"S 3p": 91, "Y 4d": 4, "Cd 4d": 2, "the rest": 3}, "shares_of_the_lowest_empty_state_percent": {"Y 4d": 81, "S 3p": 4, "Si 3p": 3, "the rest": 12}}, "structure": {"cell": {"a": 9.933, "c": 5.661}, "sites": [["Y", "3d", 0.1288, 0.3591, 0], ["Y", "3d", 0.3587, 0.23, 0.4947], ["Cd", "1a", 0, 0, 0.7685], ["Si", "1b", "1/3", "2/3", 0.4118], ["Si", "1c", "2/3", "1/3", 0.9045], ["S", "1b", "1/3", "2/3", 0.7819], ["S", "1c", "2/3", "1/3", 0.2754], ["S", "3d", 0.0954, 0.2593, 0.5288], ["S", "3d", 0.1084, 0.5855, 0.2614], ["S", "3d", 0.2585, 0.1653, 0.0225], ["S", "3d", 0.5226, 0.1081, 0.7561]], "relaxed_in": "r²SCAN", "starting_structure": "a guess, made by putting other elements into another crystal's structure, and relaxing or resizing it with learned potentials"}, "ground_state": {"method": "r²SCAN", "program": "our DFT code", "energy_above_hull_meV_per_atom": 10, "magnetic_order": "none"}, "notes_on_the_results": {"notes": ["Part of Y 4d lies far down, among the s bands, which pull its lower mark down to −11.7 eV, and can pull its centre too, which comes out at −3.46 eV, so neither is given as a value.", "Part of Si 3p lies far down, among the s bands, which pull its lower mark down to −12.7 eV, and can pull its centre too, which comes out at −7.04 eV, so neither is given as a value."]}, "run_times": {"this_property": ["Our DFT code, r²SCAN single point with density of states (23 atoms, 45 k-points, 490-point k-mesh for the density of states): 2.6 min on 16 vCPUs (Intel Xeon)."]}}